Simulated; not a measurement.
{"formula": "CsRb2AcF6", "space_group": "C2/m", "property": "relaxed structure and formation energy", "method": {"name": "r²SCAN", "program": "dft", "known_error": "On oxides and halides in our tests, it missed measured formation enthalpies by 0.07 eV per atom and volumes by 1% on average."}, "notes": ["A learned potential took the relaxation's first steps, and DFT finished it. No distortion of lower symmetry was looked for, except any that an order of spins or orbitals brings, so the crystal may be unstable against one.", "The values with spin–orbit coupling rest on a further run, with no atom moved. All the others leave it out.", "The hull is built from a list of measured and predicted phases of these elements, in the same method. Most of those were relaxed by a learned potential and then loosely by DFT, which in a few left the potential's cell as it was.", "A label such as F1 counts that element's sites, in the structure's order.", "The formation energy is relative to bcc Cs, bcc Rb, fcc Ac and F₂ molecules.", "Our list of phases has no other structure of this formula, so none was compared.", "Actinium has no stable isotope, so this crystal is radioactive.", "The gap of a halide in r²SCAN is typically 25 to 35% too narrow, by our tests.", "With spin–orbit coupling a gap in r²SCAN is usually too narrow, so it needn't be nearer the real one than the gap without."], "values": {"formation_energy_eV_per_atom": -3.479, "energy_above_hull_meV_per_atom": 88, "cohesive_energy_eV_per_atom": 4.58, "band_gap_eV": 5.99, "gap_is_direct": true, "least_direct_gap_eV": 5.99, "density_g_per_cm3": 4.24, "volume_Å3_per_atom": 25.27, "magnetic_order": "none", "formation_energy_with_spin_orbit_eV_per_atom": -3.478, "band_gap_with_spin_orbit_eV": 5.78, "least_direct_gap_with_spin_orbit_eV": 5.78, "dimensions_of_bonding": 3, "is_polar": false, "nearest_neighbours_Å": {"Ac–F": 2.41, "Rb–F": 2.75, "Cs–F": 2.91}, "neighbours": {"Cs": "6 F (4 at 2.91 and 2 at 3.08 Å) [CsF₆ octahedron, angles 82 to 98°]", "Rb": "5 F (1 at 2.75, 2 at 2.81 and 2 at 2.87 Å) [distorted RbF₅ square pyramid]", "Ac": "6 F at 2.41 Å [AcF₆ octahedron, angles 86 to 94°]", "F1": "1 Ac at 2.41 Å, 1 Rb at 2.75 Å and 1 Cs at 3.08 Å", "F2": "1 Ac at 2.41 Å, 2 Rb at 2.81 and 2.87 Å and 1 Cs at 2.91 Å"}, "lowest_mixture_of_other_formulas": [{"formula": "RbAcF4", "space_group": "Pnma", "share_of_atoms": 0.6, "formation_energy_eV_per_atom": -4.036, "structure_is_by_analogy": true}, {"formula": "CsF", "space_group": "Fm-3m", "share_of_atoms": 0.2, "formation_energy_eV_per_atom": -2.856, "structure_is_from": "the Materials Project"}, {"formula": "RbF", "space_group": "Fm-3m", "share_of_atoms": 0.2, "formation_energy_eV_per_atom": -2.87, "structure_is_from": "the Materials Project"}], "energy_above_that_mixture_meV_per_atom": 88}, "structure": {"cell": {"a": 12.197, "b": 7.122, "c": 7.06, "beta": 124.5}, "sites": [["Cs", "2a", 0, 0, 0], ["Rb", "4i", 0.2488, 0, 0.7085], ["Ac", "2d", 0, 0.5, 0.5], ["F", "4i", 0.2876, 0, 0.1326], ["F", "8j", 0.0881, 0.2684, 0.3704]], "relaxed_in": "r²SCAN", "before_relaxation": {"source": "a calculated one from the Alexandria database", "space_group": "C2/m", "cell": {"a": 12.392, "b": 7.203, "c": 7.073, "beta": 124.12}, "sites": [["Cs", "2a", 0, 0, 0], ["Rb", "4i", 0.2483, 0, 0.7066], ["Ac", "2d", 0, 0.5, 0.5], ["F", "4i", 0.2904, 0, 0.1373], ["F", "8j", 0.0861, 0.2692, 0.3689]]}}, "notes_on_the_results": {"notes": ["No moments survive from a start with parallel spins.", "The band gap is direct, at Γ."]}, "run_times": {"relaxation_and_ground_state": ["The learned potential PET-MAD, first guess at the structure, which DFT may not use (10 atoms): 11 s on 4 vCPUs (Intel Xeon).", "r²SCAN single point, 3 runs (10 atoms): from 8 s (3×3×3 k-mesh) to 43 s (144 k-points) on 4 vCPUs (Intel Xeon), summing to 92 s.", "r²SCAN relaxation (10 atoms, 48 k-points, 7 steps): 95 s on 4 vCPUs (Intel Xeon).", "r²SCAN single point with band energies (10 atoms, 48 k-points, bands at 77 k-points): 11 s on 16 vCPUs (Intel Xeon).", "r²SCAN single point with band energies (10 atoms, 48 k-points, bands at 5 k-points): 10 s on 4 vCPUs (AMD EPYC).", "r²SCAN+SOC single point with band energies, 2 runs (10 atoms, 3×3×3 k-mesh): 24 s (bands at 9 k-points) and 2.0 min (with a search for the band edges over many further k-points) on 16 vCPUs (Intel Xeon).", "Together these used 56 vCPU-minutes."]}}